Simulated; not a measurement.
{"formula": "Hf2Fe5B4", "space_group": "Fmmm", "property": "Bader charges", "method": {"name": "r²SCAN, with Bader's analysis of the density", "program": "our DFT code", "known_error": "In our tests on over 100 crystals, our DFT code's and VASP's mean charges of an element differed by 0.01 e in the median, and by about 0.3 e at most, in perchlorates, where our DFT code's match a calculation with all the electrons."}, "notes": ["Sites are numbered by element in the order of the structure's list, and are given only where an element's atoms differ by 0.05 e or more.", "A Bader charge is not an oxidation state: in a salt it's usually smaller, and in an alloy it also counts how the atoms share the space.", "Our own script averages the atoms' charges, and gives any maximum of the density on a bond between two like atoms of a non-metal or metalloid to those atoms.", "Electrons between the atoms, as in an electride, count as an atom's unless the density has a maximum there.", "The values leave out spin–orbit coupling.", "The remaining notes are on the crystal's structure and ground state.", "r²SCAN puts the magnetic metals Cr, Fe and Co too low in energy beside many of their compounds, so one that has been made can seem unstable, most of all where that element is among its competing phases.", "r²SCAN can give a metal moments that are too large, or that the real one lacks, and can choose the wrong order."], "values": {"mean_charges_e": {"Hf": 1.75, "Fe": -0.08, "B": -0.78}, "charges_of_unlike_sites_e": {"Fe1": -0.38, "Fe2": 0.15, "Fe3": -0.16}, "mean_basin_volumes_Å3": {"Hf": 12.4, "Fe": 11.1, "B": 9.2}}, "structure": {"cell": {"a": 4.834, "b": 8.711, "c": 11.151}, "sites": [["Hf", "8i", 0, 0, 0.3577], ["Fe", "4a", 0, 0, 0], ["Fe", "8e", 0.25, 0.25, 0], ["Fe", "8f", 0.25, 0.25, 0.25], ["B", "16m", 0, 0.1265, 0.1457]], "relaxed_in": "r²SCAN", "starting_structure": "a calculated one from the Alexandria database"}, "ground_state": {"method": "r²SCAN", "program": "our DFT code", "energy_above_hull_meV_per_atom": 254, "magnetic_order": "ferrimagnetic"}, "run_times": {"this_property": ["Our DFT code, r²SCAN single point with Bader charges (11 atoms, 720 k-points, spin-polarised): 84 s on 16 vCPUs (Intel Xeon)."]}}